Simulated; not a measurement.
{"formula": "ThNiCd", "space_group": "Cmcm", "property": "orbital make-up of the electronic states", "method": {"name": "r²SCAN, with Löwdin's projections of the states", "program": "our DFT code", "known_error": "In our tests on 61 crystals, our DFT code and VASP agreed within 0.05 eV on a centre and 1 point on a share nine times in ten, but another choice of orbitals often changes a share by 10 to 60% of itself, and typically moves a centre by 0.1 eV, or by 0.3 for an early metal's d and 0.7 for a metal's p."}, "notes": ["Our DFT code projects the states on free atoms' orbitals, made orthogonal by Löwdin's method, and our own script averages over energy, so counts and shares are approximate.", "A shell's centre is the mean energy of the middle 80% of its filled states, over all its element's atoms, and its marks are the means around their 10% and 90% points. Its count includes its share of the bonds, so a formally empty shell has one too.", "In our tests against measurement (in arXiv:1505.05245 and arXiv:2007.11150), r²SCAN put the d states of Zn and Cd 1.6 to 3.2 eV too high.", "Energies are from the Fermi level, and states are counted down to −12 eV, or −17 for Th 6d and Cd 4d. A shell may have gaps between its marks, so its centre is a mean and needn't be a level. Weight in a distant band can pull a mark far out, and the centre too.", "Densities of states are of both spins, and are converged to about 5%, except beside narrow peaks and in dips. Those at the Fermi level are averaged over about 0.1 eV, so beside a steep edge they take in its tail.", "The rest of the states lies in shells that aren't named, such as most elements' outer s, or in no orbital, as between the atoms. Most metals' empty p shells aren't projected on, so their neighbours' counts and shares take in part of that weight.", "The d shell of Th is wide enough to take in part of the neighbours' states, so its weight in the filled states and at the Fermi level can be too high.", "The f shell of Th is empty in the free atom, so its count is mixed in from other states, and its weight in the filled states and at the Fermi level depends much on the projection.", "These states are calculated without spin–orbit coupling, which would split Th 5f and Th 6d."], "structure": {"cell": {"a": 3.65, "b": 17.054, "c": 4.196}, "sites": [["Th", "4c", 0, 0.0893, 0.25], ["Ni", "4c", 0, 0.4525, 0.25], ["Cd", "4c", 0, 0.2909, 0.25]], "relaxed_in": "r²SCAN", "starting_structure": "a calculated one from the Open Quantum Materials Database"}, "values": {"filled_shells": {"Th 6d": {"electrons_per_atom": 3.2, "centre_eV": -2.42, "lower_mark_eV": -4.5, "upper_mark_eV": -0.4}, "Th 5f": {"electrons_per_atom": 0.6, "centre_eV": -1.71, "lower_mark_eV": -3.3, "upper_mark_eV": -0.3}, "Ni 3d": {"electrons_per_atom": 8.8, "centre_eV": -2.29, "lower_mark_eV": -3.2, "upper_mark_eV": -1.4}, "Cd 4d": {"electrons_per_atom": 9.9, "centre_eV": -9.18, "lower_mark_eV": -9.5, "upper_mark_eV": -8.8}}, "states_at_the_fermi_level_per_eV_per_atom": 0.5, "mean_states_per_eV_per_atom_in_ranges_from_the_fermi_level": {"−1.5 to 0 eV": 0.64, "−0.3 to 0 eV": 0.52, "0 to 0.3 eV": 0.5, "0 to 1.5 eV": 0.78}, "shares_at_the_fermi_level_percent": {"Th 6d": 42, "Ni 3d": 14, "Th 5f": 14, "the rest": 30}, "states_at_the_fermi_level_per_eV_per_atom_of_its_element": {"Th 6d": 0.62, "Th 5f": 0.21, "Ni 3d": 0.21, "Cd 4d": 0.006}}, "ground_state": {"method": "r²SCAN", "program": "our DFT code", "energy_above_hull_meV_per_atom": 0, "magnetic_order": "none"}, "notes_on_the_results": {"notes": ["Within 1.5 eV of the Fermi level the density of states, per eV and atom and averaged over about 0.1 eV, is highest (1.21) at +0.85 eV. Within 1.5 eV of the Fermi level it is lowest (0.49) at −0.05 eV."]}, "run_times": {"this_property": ["Our DFT code, r²SCAN single point with density of states (6 atoms, 900 k-points, 5,184-point k-mesh for the density of states): 21 s on 16 vCPUs (AMD EPYC)."]}}